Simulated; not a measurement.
{"formula": "CuMoO4", "space_group": "P-1", "property": "orbital make-up of the electronic states", "method": {"name": "r²SCAN+U (U = 3 eV on Cu and 2.7 eV on Mo), with Löwdin's projections of the states", "program": "our DFT code", "known_error": "In our tests on eleven compounds of Cr to Ni, VASP's U, which acts on other orbitals than our DFT code's, gave the d states 1 to 9 points more of the valence edge, in one made the lowest empty state another band's, and moved the d states' centre up by up to 0.4 eV and the anion's p down by up to 0.6 in the five where those were compared, while another choice of orbitals often changes a share by 10 to 60% of itself."}, "notes": ["Our DFT code projects the states on free atoms' orbitals, made orthogonal by Löwdin's method, and our own script averages over energy, so counts and shares are approximate.", "A shell's centre is the mean energy of the middle 80% of its filled states, over all its element's atoms, and its marks are the means around their 10% and 90% points. Its count includes its share of the bonds, so a formally empty shell has one too.", "What a shell has below the lowest energy that is counted, as in the 2s bands of N, O and F, is left out, so its count can be short.", "Energies are from the valence-band top, and states are counted down to −12 eV. A shell may have gaps between its marks, so its centre is a mean and needn't be a level. Weight in a distant band can pull a mark far out, and the centre too.", "The U lowers the filled states of the shell that it acts on and raises the empty ones, so these figures depend on its size.", "The shares of the highest filled and the lowest empty state are means over any states that are degenerate with them. Those within 0.3 eV can differ, since a flatter band nearby can outweigh that state.", "The rest of the states lies in shells that aren't named, such as most elements' outer s, or in no orbital, as between the atoms. Most metals' empty p shells aren't projected on, so their neighbours' counts and shares take in part of that weight.", "The remaining notes are on the crystal's structure and ground state.", "A crystal with this formula and space group has been made, but this one began from another, predicted structure, and needn't have the same arrangement of atoms.", "In our tests on ten oxides and oxychlorides of divalent Cu, the gap in r²SCAN with a U missed measured ones by 0.4 eV on average, and was from 1.0 too narrow to 0.4 too wide.", "r²SCAN+U can choose the wrong magnetic order, or give one to a crystal that really has none."], "caution": "The crystal's structure or ground state is in some doubt; see the notes after the results.", "values": {"filled_shells": {"Cu 3d": {"electrons_per_atom": 9.1, "centre_eV": -3.11, "lower_mark_eV": -5.5, "upper_mark_eV": -1.0}, "Mo 4d": {"electrons_per_atom": 3.3, "centre_eV": -4.21, "lower_mark_eV": -5.9, "upper_mark_eV": -2.2}, "O 2p": {"electrons_per_atom": 4.8, "centre_eV": -2.72, "lower_mark_eV": -5.4, "upper_mark_eV": -0.6}}, "shares_within_0.3_eV_of_the_valence_band_top_percent": {"O 2p": 71, "Cu 3d": 23, "Mo 4d": 2, "the rest": 4}, "shares_within_0.3_eV_of_the_conduction_band_bottom_percent": {"Cu 3d": 61, "O 2p": 20, "Mo 4d": 13, "the rest": 7}, "shares_of_the_highest_filled_state_percent": {"O 2p": 74, "Cu 3d": 21, "Mo 4d": 2, "the rest": 4}, "shares_of_the_lowest_empty_state_percent": {"Cu 3d": 56, "O 2p": 20, "Mo 4d": 18, "the rest": 6}}, "structure": {"cell": {"a": 6.336, "b": 7.101, "c": 7.418, "alpha": 73.9, "beta": 72.89, "gamma": 85.21}, "sites": [["Cu", "2i", 0.1836, 0.1872, 0.1614], ["Cu", "2i", 0.1899, 0.8029, 0.5005], ["Mo", "2i", 0.2178, 0.2311, 0.6402], ["Mo", "2i", 0.2199, 0.7721, 0.9952], ["O", "2i", 0.1334, 0.1856, 0.4329], ["O", "2i", 0.142, 0.8606, 0.7548], ["O", "2i", 0.1439, 0.8101, 0.2475], ["O", "2i", 0.1435, 0.157, 0.9205], ["O", "2i", 0.2065, 0.5241, 0.0434], ["O", "2i", 0.2148, 0.4802, 0.5914], ["O", "2i", 0.5001, 0.1723, 0.088], ["O", "2i", 0.5034, 0.8308, 0.419]], "relaxed_in": "r²SCAN+U (U = 3 eV on Cu and 2.7 eV on Mo)", "starting_structure": "a calculated one from the Open Quantum Materials Database"}, "ground_state": {"method": "r²SCAN+U", "program": "our DFT code", "energy_above_hull_meV_per_atom": 17, "magnetic_order": "antiferromagnetic"}, "notes_on_the_results": {"notes": ["The remaining notes are on the crystal's structure and ground state.", "The crystal lies 17 meV per atom above another structure of this formula, a measured one (COD 1535336) in space group P-1 too but with its atoms arranged differently.", "The electrons with a U may settle in several states, and this is the lowest that a search found in this cell."]}, "run_times": {"this_property": ["Our DFT code, r²SCAN+U single point with density of states (48 atoms, 48 k-points, 320-point k-mesh for the density of states, spin-polarised): 5.5 min on 16 vCPUs (AMD EPYC)."]}}